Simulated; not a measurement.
{"formula": "ZnCr2Se4", "space_group": "Fd-3m", "property": "relaxed structure and ground state", "method": {"name": "AM05", "program": "VASP 6.6.1", "in_general": "The crystal is relaxed with density functional theory in VASP, a plane-wave PAW code, using AM05, a GGA functional, with spin. DFT starts from a learned potential's guess (PET-MAD or PET-OMat) where that lies near the starting structure, and from the starting structure too where the guess goes far. A few collinear magnetic orders are tried wherever a moment survives, and the relaxation keeps the starting symmetry unless such an order lowers it. All this is at 0 K, for perfectly ordered crystals, without zero-point energy, spin–orbit coupling, a Hubbard U or long-range dispersion forces. VASP gives the energies, forces and stresses, and our own optimiser moves the atoms and the cell, with the stress corrected for the finite cutoff.", "caveats": ["The ground state's runs didn't search the filling of the open d or f shell, so a state of lower energy, perhaps with a gap, may have been missed."]}, "caution": "Some of these results are doubtful; see the notes after them.", "structure": {"origin_choice": 2, "cell": {"a": 10.432}, "sites": [["Zn", "8a", 0.125, 0.125, 0.125], ["Cr", "16d", 0.5, 0.5, 0.5], ["Se", "32e", 0.2604, 0.2604, 0.2604]], "relaxed_in": "AM05", "starting_structure": "a calculated one from the Materials Project", "before_relaxation": {"space_group": "Fd-3m", "origin_choice": 2, "cell": {"a": 10.542}, "sites": [["Zn", "8a", 0.125, 0.125, 0.125], ["Cr", "16d", 0.5, 0.5, 0.5], ["Se", "32e", 0.2596, 0.2596, 0.2596]]}}, "values": {"volume_Å3_per_atom": 20.27, "density_g_per_cm3": 5.68, "formation_energy_eV_per_atom": -0.5, "band_gap_eV": 0.0, "magnetic_order": "ferromagnetic", "net_spin_moment_μB_per_formula_unit": 6.0, "largest_atomic_spin_moment_μB": 2.78}, "notes_on_the_results": {"notes": ["Relaxed ZnCr₂Se₄: space group Fd-3m, 14 atoms in the primitive cell, 20.27 Å³ per atom, 5.68 g/cm³", "Neighbours: Zn has 4 Se at 2.45 Å [ZnSe₄ tetrahedron]. Cr has 6 Se at 2.50 Å [CrSe₆ octahedron, angles 85 to 95°]. Se has 1 Zn at 2.45 Å and 3 Cr at 2.50 Å. The shortest Cr–Cr distance is 3.69 Å.", "Formation energy: −0.500 eV per atom, from hcp Zn (space group P6_3/mmc), bcc Cr (space group Im-3m) and trigonal Se (space group P3_121).", "Magnetism: undecided, since the lowest states are too close to rank with confidence. One has opposed spins and no net moment, and the results here are for another, which is ferromagnetic, with a net moment of 6.00 μB per formula unit (μ₀M = 0.492 T). The moments within atomic spheres, whose radii are about 0.4 of each atom's shortest bond and so grow with it, are Cr 2.78, Se −0.06 μB.", "This is the lowest state found from seven collinear starts. On the structure relaxed from parallel spins, rougher runs with fewer k-points give the states these energies in meV per Cr, by the share of Cr–Cr pairs that are opposed: parallel, 0; 1/3 at 3.69 Å and 2/3 at 7.38 Å, +3.8; half at 3.69 Å and 2/3 at 7.38 Å, +15.6; 2/3 at 3.69 Å and 2/3 at 7.38 Å, +28. With each relaxed and with the full k-points, the best other state lies 0.5 meV per Cr higher. The gap depends on the order: in AM05 and on the same k-points, the other state, with opposed spins and no net moment, has a gap of 0.52 eV. The list leaves out further states, from +32 up.", "Band gap (AM05): none, as the valence and conduction bands overlap, by at least 0.12 eV. The density of states at the Fermi level, averaged over about 0.1 eV, is 0.04 per eV per atom. Its spin polarisation is 64%, in favour of the majority spin. It only just counts as a half-metal: the majority spin has a gap of 0.51 eV, with the Fermi level 0.11 eV above the gap's lower edge. But the average reaches an edge of that gap, so the polarisation isn't a half-metal's 100% in the other spin, and the crystal may only be near one."]}, "run_times": {"this_calculation": ["VASP, AM05 single point, 7 runs (14 atoms): from 35 s (5×5×5 k-mesh, light settings) to 2.4 min (108 k-points, spin-polarised, light settings) on 16 vCPUs, summing to 11 min.", "VASP, AM05 single point, 4 runs (28 atoms, spin-polarised): from 4.3 min (54 k-points, light settings) to 6.2 min (108 k-points) on 32 vCPUs (AMD EPYC), summing to 20 min.", "The learned potential PET-OMat, finite-difference Hessian to precondition DFT's relaxation, 2 runs: 9 s (14 atoms) and 12 s (28 atoms) on 4 vCPUs.", "VASP, AM05 relaxation (14 atoms, 4×4×4 k-mesh, spin-polarised, 3 steps): 3.7 min on 16 vCPUs (AMD EPYC).", "VASP, AM05 relaxation (28 atoms, 36 k-points, spin-polarised, 4 steps): 13 min on 32 vCPUs (AMD EPYC).", "VASP, AM05 single point with band energies (14 atoms, 6×6×6 k-mesh, bands at 113 k-points, spin-polarised): 13 min on 16 vCPUs (AMD EPYC).", "Together these used 26 vCPU-hours."]}}